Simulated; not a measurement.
{"formula": "K3CePr2Se6", "space_group": "C2/m", "property": "magnetic ground state among collinear orders", "method": {"name": "r²SCAN+rVV10", "program": "our DFT code", "known_error": "On compounds of Ce, Yb and the actinides in our tests, it told rightly whether a magnet has a net moment or is an antiferromagnet in 29 of 41, and gave moments to 30 of 43 that have no magnetic order. Its competing phases and elements may have used any of our builds. Put on one zero, their energies agreed within 0.13 meV per atom in nine of ten, but about one magnetic run in fifty ended in another state."}, "notes": ["The moments are spins alone, and a site's is that within a sphere whose radius is about 0.4 of its atom's shortest bond.", "Pr is calculated as trivalent, with its 4f electrons held in the core, so their moment and levels are left out. Its PAW file is pslibrary's, regenerated with an added f projector that was set by agreement with VASP.", "r²SCAN leaves the 4f electron of trivalent Ce at the Fermi level, which can make an insulator a metal. A partly filled 4f shell has several states in r²SCAN, and a calculation can end in one that is up to 0.1 eV per atom above the lowest.", "The moment on Ce is the spin alone, without the orbital moment, which opposes the spin and is usually larger."], "caution": "Some of these results are doubtful; see the notes after them.", "values": {"magnetic_order_without_the_4f_moments_of_Pr": "ferromagnetic", "kind_of_order_is_decided_in_this_method": false, "net_moment_without_the_4f_moments_of_Pr_μB_per_formula_unit": 1.0, "magnetisation_without_the_4f_moments_of_Pr_T": 0.031, "site_moments_without_the_4f_moments_of_Pr_μB": {"Ce": 1.01}, "list_of_orders": [{"order": "spins opposed in none of the Ce–Ce pairs at 7.54 Å and all at 7.97 Å", "energy_meV_per_magnetic_atom": 0.0}, {"order": "parallel spins", "energy_meV_per_magnetic_atom": 0}, {"order": "spins opposed in 2/3 of the Ce–Ce pairs at 7.54 Å and none at 7.97 Å", "energy_meV_per_magnetic_atom": 0.2}, {"order": "spins opposed in 2/3 of the Ce–Ce pairs at 7.54 Å and all at 7.97 Å", "energy_meV_per_magnetic_atom": 0.2}]}, "structure": {"cell": {"a": 7.54, "b": 13.061, "c": 7.968, "beta": 108.39}, "sites": [["K", "2a", 0, 0, 0], ["K", "4g", 0, 0.3332, 0], ["Ce", "2d", 0, 0.5, 0.5], ["Pr", "4h", 0, 0.1666, 0.5], ["Se", "4i", 0.239, 0, 0.7153], ["Se", "8j", 0.2382, 0.3336, 0.7153]], "relaxed_in": "r²SCAN+rVV10", "starting_structure": "a calculated one from the Alexandria database"}, "ground_state": {"method": "r²SCAN+rVV10", "program": "our DFT code", "energy_above_hull_meV_per_atom": 0}, "notes_on_the_results": {"notes": ["By their coarse meshes of k-points, the list's energies can be several meV off.", "The magnetic order is undecided, since the lowest states are too close to rank with confidence. One of them has opposed spins and no net moment, and the values are for another. The spins lie 7.5 Å or more apart and hardly couple, so they would be paramagnetic at all but the lowest temperatures.", "This is the lowest state found from seven collinear starts. The list's distances and energies, per Ce, are from rougher runs with fewer k-points, on the structure relaxed from parallel spins. With the full k-points, and relaxed only where that promised a gain, the best other state lies within 0.1 meV per Ce of it. The list leaves out the state without moments, which lies at +672.", "Beside the open 4f shell of trivalent Ce, the gap in r²SCAN+rVV10 usually opens at the 4f levels, and one of this size was typically a third of HSE06's in our tests."]}}